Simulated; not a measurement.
{"formula": "CsTl2YF6", "space_group": "R-3", "property": "effective masses", "method": {"name": "r²SCAN without spin–orbit coupling or phonons, as the bare bands' conductivity masses, averaged over each edge's carriers at 300 K", "program": "The DFT code and BoltzTraP2 26.3.1"}, "notes": ["A carrier's mass is the harmonic mean over directions.", "The distance to the next band is the least at one k-point, among the states within 0.1 eV of the edge.", "Spin–orbit coupling on its heavy atoms can change the masses markedly.", "Coordinates of k are in the reciprocal axes of the conventional cell.", "The remaining notes are on the crystal's structure and ground state.", "The gap of a halide in r²SCAN is typically 25 to 35% too narrow, by our tests.", "With spin–orbit coupling a gap in r²SCAN is usually too narrow, so it needn't be nearer the real one than the gap without."], "caution": "Some of these results are doubtful; see the notes after them.", "values": {"electron_mass_mₑ": 0.63, "electron_masses_by_direction_mₑ": {"in the ab plane": 0.71, "along c": 0.52}, "electron_density_of_states_mass_mₑ": 1.3, "effective_density_of_conduction_states_at_300_K_per_cm3": 3.9e+19, "conduction_bottom_at": "zone-boundary point k = (0, 0.5, 1)", "distance_to_the_next_conduction_band_eV": 0.84, "hole_mass_mₑ": 5.5, "hole_masses_by_direction_mₑ": {"in the ab plane": 3.8, "along c": 47}, "hole_density_of_states_mass_mₑ": 6.6, "effective_density_of_valence_states_at_300_K_per_cm3": 4.3e+20, "valence_top_at": "Γ", "distance_to_the_next_valence_band_eV": 0.24}, "structure": {"cell": {"a": 7.024, "c": 15.677}, "sites": [["Cs", "3a", 0, 0, 0], ["Tl", "6c", 0, 0, 0.2717], ["Y", "3b", 0, 0, 0.5], ["F", "18f", 0.0069, 0.2468, 0.5862]], "relaxed_in": "r²SCAN", "starting_structure": "a calculated one from the Alexandria database"}, "ground_state": {"method": "r²SCAN", "program": "dft", "energy_above_hull_meV_per_atom": 49, "magnetic_order": "none"}, "notes_on_the_results": {"on_the_method": {"known_error": "We have no test on bands as narrow as its holes', whose masses depend strongly on the functional, and whose real carriers often hop as small polarons."}}, "run_times": {"this_property": ["r²SCAN single point with band energies (10 atoms, 50 k-points, bands at 56 k-points): 6 s on 4 vCPUs (AMD EPYC).", "r²SCAN single point with band energies, 4 runs (10 atoms, 50 k-points): from 7 s to 13 s (both of those: bands at 320 k-points) on 16 vCPUs, summing to 41 s.", "BoltzTraP2, band interpolation and Boltzmann transport (10 atoms, 3 bands, 575 irreducible k-points): 5 s on 4 vCPUs (Intel Xeon).", "Together these used 12 vCPU-minutes."]}}